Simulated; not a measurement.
{"formula": "La2RhPt3Sb4", "space_group": "P-4m2", "property": "relaxed structure and formation energy", "method": {"name": "r²SCAN", "program": "our DFT code", "known_error": "On compounds other than oxides and halides in our tests, it missed measured formation enthalpies by 0.06 eV per atom and volumes by 1.6% on average. Its competing phases and elements may have used any of our builds. Put on one zero, their energies agreed within 0.13 meV per atom in nine of ten, but about one magnetic run in fifty ended in another state."}, "notes": ["A learned potential took the relaxation's first steps, and DFT finished it. No distortion of lower symmetry was looked for, except any that an order of spins or orbitals brings, so the crystal may be unstable against one.", "The values with spin–orbit coupling rest on a further run, with no atom moved. All the others leave it out. In our tests on six compounds, our DFT code and VASP differed by 0.01 eV per atom on average in the coupling's effect on the formation energy.", "The hull is built from a list of measured and predicted phases of these elements, in the same method. Most of those were relaxed by a learned potential and then loosely by DFT, which in a few left the potential's cell as it was.", "In our tests the cohesive energies of 22 transition metals missed by 0.4 eV per atom on average, and a compound carries its elements' errors in proportion.", "The states at the Fermi level are averaged over about 0.1 eV.", "A label such as Pt1 counts that element's sites, in the structure's order.", "The formation energy is relative to double hcp La, fcc Rh, fcc Pt and rhombohedral Sb.", "Our list of phases has no other structure of this formula, so none was compared."], "values": {"formation_energy_eV_per_atom": -0.958, "energy_above_hull_meV_per_atom": 49, "cohesive_energy_eV_per_atom": 5.01, "band_gap_eV": 0.0, "states_at_fermi_level_per_eV_per_atom": 0.4, "unenhanced_sommerfeld_coefficient_mJ_per_K2_per_mol_of_atoms": 0.94, "density_g_per_cm3": 10.6, "volume_Å3_per_atom": 22.76, "magnetic_order": "none", "formation_energy_with_spin_orbit_eV_per_atom": -0.936, "band_gap_with_spin_orbit_eV": 0.0, "states_at_fermi_level_with_spin_orbit_per_eV_per_atom": 0.41, "dimensions_of_bonding": 3, "is_polar": false, "nearest_neighbours_Å": {"Pt–Sb": 2.61, "Rh–Sb": 2.67, "La–Rh": 3.41}, "neighbours": {"La": "2 Rh at 3.41 Å, 6 Pt (2 at 3.41 and 4 at 3.60 Å) and 8 Sb (4 at 3.50 and 4 at 3.60 Å) [1 more Sb at 3.80 Å]", "Rh": "4 Sb at 2.67 Å, 4 Pt at 3.30 Å and 4 La at 3.41 Å", "Pt1": "4 Sb at 2.67 Å, 4 Rh at 3.30 Å and 4 La at 3.41 Å", "Pt2": "5 Sb (1 at 2.61 and 4 at 2.67 Å) and 4 La at 3.60 Å", "Sb1 and Sb2": "4 Pt at 2.67 Å, 4 Sb at 3.30 Å and 4 La at 3.60 Å", "Sb3": "3 Pt (1 at 2.61 and 2 at 2.67 Å), 2 Rh at 2.67 Å and 4 La at 3.50 Å [1 more La at 3.80 Å]"}, "lowest_mixture_of_other_formulas": [{"formula": "LaPtSb", "space_group": "P6_3mc", "share_of_atoms": 0.567, "formation_energy_eV_per_atom": -1.339, "structure_is_by_analogy": true}, {"formula": "RhSb", "space_group": "Pnma", "share_of_atoms": 0.2, "formation_energy_eV_per_atom": -0.524, "structure_is_from": "the Materials Project"}, {"formula": "PtSb2", "space_group": "Pa-3", "share_of_atoms": 0.167, "formation_energy_eV_per_atom": -0.53, "structure_is_from": "the Materials Project"}, {"formula": "LaPt5", "space_group": "P6/mmm", "share_of_atoms": 0.067, "formation_energy_eV_per_atom": -0.83, "structure_is_from": "the Materials Project"}], "energy_above_that_mixture_meV_per_atom": 49}, "structure": {"cell": {"a": 4.663, "c": 10.468}, "sites": [["La", "2g", 0, 0.5, 0.2377], ["Rh", "1a", 0, 0, 0], ["Pt", "1b", 0.5, 0.5, 0], ["Pt", "2g", 0, 0.5, 0.6251], ["Sb", "1c", 0.5, 0.5, 0.5], ["Sb", "1d", 0, 0, 0.5], ["Sb", "2g", 0, 0.5, 0.8747]], "relaxed_in": "r²SCAN", "before_relaxation": {"source": "a calculated one from the Alexandria database", "space_group": "P-4m2", "cell": {"a": 4.681, "c": 10.547}, "sites": [["La", "2g", 0, 0.5, 0.2374], ["Rh", "1a", 0, 0, 0], ["Pt", "1b", 0.5, 0.5, 0], ["Pt", "2g", 0, 0.5, 0.6266], ["Sb", "1c", 0.5, 0.5, 0.5], ["Sb", "1d", 0, 0, 0.5], ["Sb", "2g", 0, 0.5, 0.8747]]}}, "notes_on_the_results": {"notes": ["No lower state came from starting with parallel or opposed spins."]}, "run_times": {"relaxation_and_ground_state": ["The learned potential PET-MAD, first guess at the structure, which DFT may not use (10 atoms): 15 s on 4 vCPUs (AMD EPYC).", "Our DFT code, r²SCAN single point, 6 runs (10 atoms): from 13 s (144 k-points, light settings) to 35 s (384 k-points) on 4 vCPUs (AMD EPYC), summing to 2.4 min.", "Our DFT code, r²SCAN single point, 3 runs (20 atoms, 72 k-points, spin-polarised, light settings): 16 to 28 s each on 16 vCPUs (AMD EPYC), summing to 65 s.", "Our DFT code, r²SCAN relaxation (10 atoms, 192 k-points, 4 steps): 13 s on 16 vCPUs (AMD EPYC).", "Our DFT code, r²SCAN single point with band energies (10 atoms, 196 k-points, bands at 121 k-points): 14 s on 16 vCPUs (AMD EPYC).", "Our DFT code, r²SCAN single point with density of states (10 atoms, 147 k-points, 1,176-point k-mesh for the density of states): 16 s on 16 vCPUs (AMD EPYC).", "Our DFT code, r²SCAN+SOC single point with density of states (10 atoms, 147 k-points, 1,176-point k-mesh for the density of states): 47 s on 16 vCPUs (AMD EPYC).", "Together these used 52 vCPU-minutes."]}}